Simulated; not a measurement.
{"formula": "Cu12Sb4S13", "space_group": "I-43m", "property": "the elastic constants, and the bulk, shear and Young's moduli", "method": {"name": "small strains, starting from the crystal as relaxed in revPBE+D3", "program": "our DFT code", "run_in": "revPBE+D3", "as_run": ["Our DFT code strained the relaxed crystal, in revPBE+D3."], "in_general": "The cell is strained slightly along each independent direction, its atoms are relaxed, and the elastic constants are read from the stresses, in the ground state's own method and magnetic order. The moduli are Hill's means for a dense polycrystal at 0 K. They say how a perfect crystal gives at first, and nothing of when it yields or breaks. Our DFT code, VASP or ABINIT gives the forces and stresses, and our own scripts fit the constants to them. Outside our DFT code they also relax the atoms, and they correct VASP's stress for its cutoff."}, "notes": ["Our DFT code strained the relaxed crystal, in revPBE+D3."], "caution": "Some of these results are doubtful; see the notes after them.", "values": {"bulk_modulus_in_GPa": null, "shear_modulus_in_GPa": null, "Young's_modulus_in_GPa": null}, "structure": {"cell": {"a": 10.119}, "sites": [["Cu", "12d", 0.25, 0.5, 0], ["Cu", "12e", 0.2227, 0, 0], ["Sb", "8c", 0.2213, 0.2213, 0.2213], ["S", "2a", 0, 0, 0], ["S", "24g", 0.1177, 0.1177, 0.6352]], "relaxed_in": "revPBE+D3", "starting_structure": "a measured one from the Crystallography Open Database"}, "notes_on_the_results": {"notes": ["Stiffness: a strain of about 2% moves atoms by up to 0.49 Å, too far for the stresses to be taken as linear in it, so there are no reliable elastic constants. The crystal is very soft along that motion, or unstable. Atoms of the site Cu2 move furthest, one of them roughly along [10−1], under the strain ε₃ = −2%, ε₆ = +3%.", "A linear fit to the stresses all the same gives, in GPa, C₁₁ = 86.0, C₁₂ = 61.4, C₄₄ = 17.9 (atoms relaxed under strains of about 2%). Hill's mean of those gives a bulk modulus of 69.6 GPa and a shear modulus of 15.4 GPa. These numbers may be far off, and don't count as results."]}, "run_times": {"this_calculation": ["Our DFT code, revPBE+D3 relaxation in a fixed cell for the elastic constants, 2 runs (29 atoms, 8×8×8 k-mesh): 16 min (11 steps) and 22 min (13 steps) on 16 vCPUs (AMD EPYC)."]}}